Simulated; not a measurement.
{"formula": "Sb6O5F8", "space_group": "P1", "property": "electric field gradients and quadrupole couplings", "method": {"name": "r²SCAN+rVV10", "program": "dft", "known_error": "In our tests on 74 crystals, 83 quadrupole couplings of various elements lay typically 10% from the measured ones, and within 25% four times in five, though small ones can be far off."}, "notes": ["The gradients are for atoms at rest. Vzz is the tensor's principal value of largest size. A coupling is the size of eQVzz/h, for the isotope's tabulated quadrupole moment Q (Stone, IAEA, INDC(NDS)-0833, 2021). A site's number counts its element's sites in the structure's order.", "Spin–orbit coupling is left out, which can move the gradients at and beside Sb. In our tests it moved some heavy elements' by next to nothing, and Bi's in Bi₂Se₃ by over half.", "The remaining notes are on the crystal's structure and ground state.", "The gap in r²SCAN+rVV10 is typically 20 to 30% too narrow, by our tests."], "caution": "The crystal's structure or ground state is in some doubt; see the notes after the results.", "values": {"sites": {"Sb1": {"Vzz_1e21_V_per_m2": -41.5, "asymmetry": 0.49, "Vzz_axis": "at 45° to its shortest bond (to O)", "isotope": "121Sb", "quadrupole_coupling_size_MHz": 545, "highest_NQR_line_MHz": 157}, "Sb2": {"Vzz_1e21_V_per_m2": -32.9, "asymmetry": 0.14, "Vzz_axis": "at 50° to its shortest bond (to F)", "isotope": "121Sb", "quadrupole_coupling_size_MHz": 432, "highest_NQR_line_MHz": 129}, "Sb3": {"Vzz_1e21_V_per_m2": -41.3, "asymmetry": 0.48, "Vzz_axis": "at 41° to its shortest bond (to O)", "isotope": "121Sb", "quadrupole_coupling_size_MHz": 542, "highest_NQR_line_MHz": 156}, "Sb4": {"Vzz_1e21_V_per_m2": -42.6, "asymmetry": 0.17, "Vzz_axis": "at 32° to its shortest bond (to O)", "isotope": "121Sb", "quadrupole_coupling_size_MHz": 559, "highest_NQR_line_MHz": 167}, "Sb5": {"Vzz_1e21_V_per_m2": -38.6, "asymmetry": 0.31, "Vzz_axis": "at 40° to its shortest bond (to F)", "isotope": "121Sb", "quadrupole_coupling_size_MHz": 507, "highest_NQR_line_MHz": 149}, "Sb6": {"Vzz_1e21_V_per_m2": -38.7, "asymmetry": 0.31, "Vzz_axis": "at 36° to its shortest bond (to O)", "isotope": "121Sb", "quadrupole_coupling_size_MHz": 508, "highest_NQR_line_MHz": 150}, "O1": {"Vzz_1e21_V_per_m2": -5.16, "asymmetry": 0.34, "isotope": "17O", "quadrupole_coupling_size_MHz": 3.19, "highest_NQR_line_MHz": 0.937}, "O2": {"Vzz_1e21_V_per_m2": 9.02, "asymmetry": 0.42, "isotope": "17O", "quadrupole_coupling_size_MHz": 5.58, "highest_NQR_line_MHz": 1.62}, "O3": {"Vzz_1e21_V_per_m2": 9.4, "asymmetry": 0.47, "isotope": "17O", "quadrupole_coupling_size_MHz": 5.82, "highest_NQR_line_MHz": 1.68}, "O4": {"Vzz_1e21_V_per_m2": -8.26, "asymmetry": 0.42, "isotope": "17O", "quadrupole_coupling_size_MHz": 5.11, "highest_NQR_line_MHz": 1.48}, "O5": {"Vzz_1e21_V_per_m2": 8.04, "asymmetry": 0.77, "isotope": "17O", "quadrupole_coupling_size_MHz": 4.98, "highest_NQR_line_MHz": 1.37}, "F1": {"Vzz_1e21_V_per_m2": 12.8, "asymmetry": 0.1}, "F2": {"Vzz_1e21_V_per_m2": 10.0, "asymmetry": 0.07}, "F3": {"Vzz_1e21_V_per_m2": 12.1, "asymmetry": 0.08}, "F4": {"Vzz_1e21_V_per_m2": 12.6, "asymmetry": 0.06}, "F5": {"Vzz_1e21_V_per_m2": 11.1, "asymmetry": 0.21}, "F6": {"Vzz_1e21_V_per_m2": 12.2, "asymmetry": 0.08}, "F7": {"Vzz_1e21_V_per_m2": 9.26, "asymmetry": 0.23}, "F8": {"Vzz_1e21_V_per_m2": 11.4, "asymmetry": 0.04}}}, "structure": {"cell": {"a": 4.159, "b": 5.947, "c": 13.111, "alpha": 83.32, "beta": 86.01, "gamma": 87.27}, "sites": [["Sb", "1a", 0, 0, 0], ["Sb", "1a", 0.0395, 1.0532, 0.2966], ["Sb", "1a", 0.4581, 0.4065, 0.8203], ["Sb", "1a", 0.5528, 0.3713, 0.142], ["Sb", "1a", 0.5599, 0.5384, 0.4972], ["Sb", "1a", 0.9662, 0.9947, 0.6958], ["O", "1a", 0.0618, 0.2623, 0.1582], ["O", "1a", 0.1014, 0.2141, 0.8782], ["O", "1a", 0.5921, 0.195, 0.722], ["O", "1a", 0.5546, 0.0978, 0.2433], ["O", "1a", 0.6017, 0.1884, 0.0221], ["F", "1a", 0.0708, 0.7775, 0.2305], ["F", "1a", 0.1358, 0.5195, 0.719], ["F", "1a", 0.0448, 0.5969, 0.4645], ["F", "1a", 0.5324, 0.8489, 0.4355], ["F", "1a", 0.6546, 0.8001, 0.6428], ["F", "1a", 0.588, 0.4421, 0.3608], ["F", "1a", 0.745, 0.8418, 0.9067], ["F", "1a", 1.0288, 0.1523, 0.5576]], "relaxed_in": "r²SCAN+rVV10", "starting_structure": "a calculated one from the Alexandria database"}, "ground_state": {"method": "r²SCAN+rVV10", "program": "dft", "energy_above_hull_meV_per_atom": 56, "magnetic_order": "none"}, "notes_on_the_results": {"notes": ["By Löwdin's projections, Sb1's p orbital along the axis of Vzz holds 0.81 electrons, and the two across it 0.48 each on average; Sb3's p orbital along the axis of Vzz holds 0.81 electrons, and the two across it 0.48 each on average; Sb4's p orbital along the axis of Vzz holds 0.88 electrons, and the two across it 0.50 each on average. These counts move charge from anions to cations, so they compare only between sites with like neighbours, and to about 0.03 electron. In our tests such counts followed large changes of a gradient, but not always those of about 10%.", "The remaining notes are on the crystal's structure and ground state.", "The crystal's relaxation moved far from the starting structure.", "Started from a learned potential's guess instead, DFT relaxes the crystal into another form, with space group P1 and 16.87 Å³ per atom, which is 11 meV per atom lower.", "Another structure of this formula, one from the Materials Project in space group P2_1/c, lies 21 meV per atom below the crystal."]}, "run_times": {"this_property": ["r²SCAN+rVV10 single point with electric field gradients (19 atoms, 140 k-points): 26 s on 16 vCPUs (AMD EPYC).", "r²SCAN+rVV10 single point (19 atoms, 140 k-points): 37 s on 16 vCPUs (AMD EPYC).", "Together these used 17 vCPU-minutes."]}}